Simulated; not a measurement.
{"formula": "Zn2SnGeN4", "space_group": "I-4", "property": "large polarons", "method": {"name": "r²SCAN, by Fröhlich's model and Feynman's solution of it, from the band masses, the Born charges and the vibrations at Γ", "program": "dft", "known_error": "In our tests on six simple semiconductors and halides, the electrons' coupling lay within 20% of the value that follows from measurements in five (listed by Devreese, arXiv:cond-mat/0004497) and was half of it in CuCl (whose measured phonon we took from memory), and holes, edges of d or f bands and compounds of Pb, Bi or Po weren't tested."}, "notes": ["Spin–orbit coupling is left out. Where an edge is made of the levels of Sn, other than s levels, it can change that carrier's mass severalfold, and the other values change with the mass.", "Masses are in electron masses, at the polar phonons' energy from each band edge, and α is the Fröhlich coupling. The model leaves out short-range forces, which can trap a carrier whatever its α.", "The remaining notes are on the crystal's structure and ground state.", "The gap in r²SCAN is typically 20 to 30% too narrow, by our tests."], "caution": "Some of these results are doubtful; see the notes after them.", "structure": {"cell": {"a": 4.647, "c": 9.166}, "sites": [["Zn", "2a", 0, 0, 0], ["Zn", "2c", 0, 0.5, 0.25], ["Sn", "2b", 0, 0, 0.5], ["Ge", "2d", 0, 0.5, 0.75], ["N", "8g", 0.2306, 0.2647, 0.8673]], "relaxed_in": "r²SCAN", "starting_structure": "a calculated one from the Open Quantum Materials Database"}, "values": {"electron_frohlich_coupling": 0.324, "electron_polaron_binding_meV": 25, "electron_polaron_mass_m_e": 0.15, "hole_frohlich_coupling": 0.946, "hole_polaron_binding_meV": 75, "hole_polaron_mass_m_e": 1.4, "mean_longitudinal_polar_phonon_meV": 78}, "ground_state": {"method": "r²SCAN", "program": "dft", "energy_above_hull_meV_per_atom": 15, "magnetic_order": "none"}, "notes_on_the_results": {"notes": ["ε∞ is 6.43 and ε₀ is 11.3, and 1/ε∞ − 1/ε₀, as a mean over directions, is 0.0670. The longitudinal polar modes that screen most lie between 61 and 93 meV.", "Electrons, at Γ: the conductivity mass is 0.14, and α uses ⟨√m⟩² = 0.13. Summed over the polar modes, α is 0.32, and with a mean phonon of 78 meV the length √(ħ/2mω) is 19.2 Å. The polaron is bound by 25.4 meV, and its mass is 0.15.", "Holes, at Γ: the conductivity mass is 1.1, and α uses ⟨√m⟩² = 1.1, over 3 bands. Summed over the polar modes, α is 0.95, and with a mean phonon of 78 meV the length √(ħ/2mω) is 6.6 Å. The polaron is bound by 74.8 meV, and its mass is 1.4. By direction and band, the masses run from about 0.12 to 7.8 or more, so one mass stands for them only roughly. The band is no ellipsoid, and by a rough estimate its warping could change the polaron's mass by a tenth to a fifth.", "Each band within 0.12 eV of an edge is calculated out to 0.4 Å⁻¹ from it, and interpolated smoothly between the calculated directions. The conductivity mass is from the carriers' mean squared speed in those bands, by Boltzmann's weights. Their kT is set to two fifths of the phonons' energy, so that a parabolic band's current would be carried at that energy.", "For the coupling and the range of masses, a band is taken as a parabola in each direction, which understates α and the polaron's mass where it flattens further out. Where it doesn't reach the phonons' energy, the parabola is fitted where it comes nearest to that, and is rough. In the coupling, a split-off band counts by its Boltzmann factor at 300 K, or is left out if it's over 0.04 eV away and flat in some direction. A polaron's mass is the conductivity mass times the factor that Feynman's whole solution gives for the ellipsoid that best fits its band.", "With so narrow a calculated gap, ε∞ and a light band's mass can be far off, and the polarons' values with them."]}, "run_times": {"this_property": ["r²SCAN DFPT Γ-point phonons, permittivity and Born charges with their ground state (8 atoms, 245 k-points, further k-points of its own for the field's response): 46 s on 16 vCPUs (AMD EPYC).", "r²SCAN single point with band energies, 2 runs (8 atoms, 5×5×5 k-mesh): 7 s (bands at 49 k-points) and 12 s (bands at 169 k-points) on 4 vCPUs.", "Together these used 14 vCPU-minutes."]}}